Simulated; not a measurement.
{"formula": "Y6GeTe5", "space_group": "C2/m", "property": "plasma frequency and Fermi velocity", "method": {"name": "r²SCAN+rVV10", "program": "The DFT code and BoltzTraP2 26.3.1", "known_error": "In our tests on 28 metals, its plasma frequencies missed the measured ones by 13% in the median and were mostly too high, most of all in the magnets Fe and FeSn, at 1.7 and 2.6 times the measured."}, "notes": ["BoltzTraP2 interpolated the bands from 1241 irreducible k-points. The sums over the Fermi surface are at 300 K, without spin–orbit coupling. The plasma frequency is Drude's, unscreened. All electrons are taken to have one mean free path λ, which isn't calculated. Correlations that make electrons heavier are left out."], "values": {"plasma_frequency_eV": 3.49, "rms_fermi_velocity_1e5_m_per_s": 5.41, "resistivity_times_mean_free_path_1e-16_ohm_m2": 22.8, "lowest_plasma_frequency_eV": 3.32, "highest_plasma_frequency_eV": 3.58, "resistivity_times_mean_free_path_along_best_axis_1e-16_ohm_m2": 21.4, "resistivity_times_mean_free_path_along_worst_axis_1e-16_ohm_m2": 25.5}, "structure": {"cell": {"a": 7.491, "b": 12.954, "c": 7.475, "beta": 109.43}, "sites": [["Y", "4i", 0.2261, 0, 0.7615], ["Y", "8j", 0.2303, 0.1541, 0.2319], ["Ge", "2a", 0, 0, 0], ["Te", "2d", 0, 0.5, 0.5], ["Te", "4g", 0, 0.3352, 0], ["Te", "4h", 0, 0.1751, 0.5]], "relaxed_in": "r²SCAN+rVV10", "starting_structure": "a calculated one from the Alexandria database"}, "ground_state": {"method": "r²SCAN+rVV10", "program": "dft", "energy_above_hull_meV_per_atom": 0, "magnetic_order": "none"}, "notes_on_the_results": {"notes": ["The plasma frequency is 3.58 eV along [101], 3.56 along b and 3.32 along [10−1], with a root mean square of 3.49. On their own k-mesh, these sums have 0.46 states per eV and atom at the Fermi level.", "The resistivity times λ is 21.4 × 10⁻¹⁶ Ω m² along b, 21.9 along [101] and 25.5 along [10−1], with a harmonic mean of 22.8."]}, "run_times": {"this_property": ["r²SCAN+rVV10 single point with band energies, 7 runs (12 atoms, 135 k-points): from 16 s (bands at 77 k-points) to 60 s (bands at 1,241 k-points) on 16 vCPUs (AMD EPYC), summing to 3.5 min.", "BoltzTraP2, band interpolation and Boltzmann transport, 4 runs (12 atoms): from 4 s (5 bands, 77 irreducible k-points) to 8 s (6 bands, 1,241 irreducible k-points) on 4 vCPUs (AMD EPYC), summing to 21 s.", "Together these used 57 vCPU-minutes."]}}